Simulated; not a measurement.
{"formula": "Tl2MnTi2S6", "space_group": "C2/m", "property": "relaxed structure and formation energy", "method": {"name": "r²SCAN", "program": "our DFT code", "known_error": "On compounds other than oxides and halides in our tests, it missed measured formation enthalpies by 0.06 eV per atom and volumes by 1.6% on average. Its competing phases and elements may have used any of our builds. Put on one zero, their energies agreed within 0.13 meV per atom in nine of ten, but about one magnetic run in fifty ended in another state."}, "notes": ["A learned potential took the relaxation's first steps, and DFT finished it. No distortion of lower symmetry was looked for, except any that an order of spins or orbitals brings, so the crystal may be unstable against one.", "The values with spin–orbit coupling rest on a further run, with no atom moved and the spins started along c. All the others leave it out. In our tests on six compounds, our DFT code and VASP differed by 0.01 eV per atom on average in the coupling's effect on the formation energy.", "The hull is built from a list of measured and predicted phases of these elements, in the same method. Most of those were relaxed by a learned potential and then loosely by DFT, which in a few left the potential's cell as it was.", "In our tests the cohesive energies of 22 transition metals missed by 0.4 eV per atom on average, and a compound carries its elements' errors in proportion.", "Without spin–orbit coupling, which lowers free atoms of Tl, Pb, Bi and Po, the cohesive energy is too high.", "A label such as S1 counts that element's sites, in the structure's order.", "Our list of phases has no other structure of this formula, so none was compared.", "r²SCAN can choose the wrong magnetic order, or give one to a crystal that really has none."], "caution": "Some of these results are doubtful; see the notes after them.", "structure": {"cell": {"a": 6.193, "b": 10.749, "c": 7.757, "beta": 104.83}, "sites": [["Tl", "4g", 0, 0.1636, 0], ["Mn", "2c", 0, 0, 0.5], ["Ti", "4h", 0, 0.3331, 0.5], ["S", "4i", 0.2887, 0, 0.3174], ["S", "8j", 0.2316, 0.1728, 0.6829]], "relaxed_in": "r²SCAN", "before_relaxation": {"source": "a calculated one from the Alexandria database", "space_group": "C2/m", "cell": {"a": 6.152, "b": 10.73, "c": 7.825, "beta": 105.12}, "sites": [["Tl", "4g", 0, 0.1645, 0], ["Mn", "2c", 0, 0, 0.5], ["Ti", "4h", 0, 0.3322, 0.5], ["S", "4i", 0.2792, 0, 0.3196], ["S", "8j", 0.2304, 0.1698, 0.6823]]}}, "values": {"formation_energy_eV_per_atom": -1.155, "energy_above_hull_meV_per_atom": 12, "cohesive_energy_eV_per_atom": 4.29, "band_gap_eV": 0.42, "gap_is_direct": false, "least_direct_gap_eV": 0.53, "density_g_per_cm3": 5.0, "volume_Å3_per_atom": 22.69, "magnetic_order": "ferromagnetic", "kind_of_order_is_decided_in_this_method": true, "net_moment_μB_per_formula_unit": 5.0, "formation_energy_with_spin_orbit_eV_per_atom": -1.128, "band_gap_with_spin_orbit_eV": 0.4, "dimensions_of_bonding": 3, "is_polar": false, "nearest_neighbours_Å": {"Ti–S": 2.45, "Mn–S": 2.55, "Tl–S": 3.13}, "neighbours": {"Tl": "6 S (2 at 3.13, 2 at 3.15 and 2 at 3.18 Å) and 3 Tl (1 at 3.52 and 2 at 3.61 Å)", "Mn": "6 S at 2.55 Å [MnS₆ octahedron, angles 86 to 94°]", "Ti": "6 S at 2.45 Å [TiS₆ octahedron, angles 86 to 92°]", "S1": "2 Ti at 2.45 Å, 1 Mn at 2.55 Å and 2 Tl at 3.18 Å", "S2": "2 Ti at 2.45 Å, 1 Mn at 2.55 Å and 2 Tl at 3.13 and 3.15 Å"}, "shortest_distances_of_other_pairs_Å": {"Ti–Ti": 3.57, "Mn–Ti": 3.58}, "lowest_mixture_of_other_formulas": [{"formula": "TlTi4S8", "space_group": "R-3m", "share_of_atoms": 0.473, "formation_energy_eV_per_atom": -1.444, "structure_is_from": "Alexandria"}, {"formula": "Tl4TiS4", "space_group": "P2_1/c", "share_of_atoms": 0.327, "formation_energy_eV_per_atom": -0.853, "structure_is_from": "the Materials Project"}, {"formula": "MnS", "space_group": "F-43m", "share_of_atoms": 0.145, "formation_energy_eV_per_atom": -1.12, "structure_is_from": "the Materials Project"}, {"formula": "MnS2", "space_group": "P-3m1", "share_of_atoms": 0.054, "formation_energy_eV_per_atom": -0.782, "structure_is_by_analogy": true}], "energy_above_that_mixture_meV_per_atom": 12}, "notes_on_the_results": {"notes": ["Through its 6 S, Tl shares edges with 3 Tl, 2 Mn and 4 Ti, and corners with 2 Mn and 4 Ti. Through its 6 S, Mn shares edges with 4 Tl and 6 Ti, and corners with 4 Tl. Through its 6 S, Ti shares edges with 4 Tl, 3 Mn and 3 Ti, and corners with 4 Tl.", "The formation energy is relative to hcp Tl, antiferromagnetic δ-Mn (lower in r²SCAN than its usual form), ω-Ti (lower in r²SCAN than its usual form) and orthorhombic S₈.", "The MnS in the mixture lies 45 meV per atom below its usual form, which is in space group Fm-3m (COD 9008675).", "The band gap runs from the top of the valence bands at the zone-boundary point k = (0.5, 0.5, 0) in the majority spin to the bottom of the conduction bands at the zone-boundary point k = (0, 1, 0.5) in the other. The least direct gap within one spin lies at the zone-boundary point k = (0.5, 0.5, 0). Here k is in the reciprocal axes of the conventional cell.", "Spin–orbit coupling changes the gap by at most a third, and on average narrows the direct gaps by under a third of the least one, so the bands are taken not to be inverted by it.", "Without a U, the gap in r²SCAN of a compound with moments on an open d shell can be several times too narrow."]}, "run_times": {"relaxation_and_ground_state": ["The learned potential PET-OMat, first guess at the structure, which DFT may not use (11 atoms): 16 s on 4 vCPUs (Intel Xeon).", "Our DFT code, r²SCAN single point, 5 runs (11 atoms, spin-polarised): from 19 s (40 k-points) to 22 s (96 k-points, light settings) on 4 vCPUs (Intel Xeon), summing to 1.7 min.", "Our DFT code, r²SCAN single point, 7 runs (spin-polarised): from 12 s (22 atoms, 40 k-points, light settings) to 18 s (22 atoms, 48 k-points, light settings) on 16 vCPUs (Intel Xeon), summing to 1.8 min.", "Our DFT code, r²SCAN relaxation, 5 runs (spin-polarised): from 10 s (11 atoms, 180 k-points, 2 steps) to 79 s (44 atoms, 48 k-points, 3 steps) on 16 vCPUs (Intel Xeon), summing to 2.8 min.", "Our DFT code, r²SCAN single point with band energies, 2 runs (11 atoms, 192 k-points, spin-polarised): 21 s (bands at 73 k-points) and 27 s (bands at 166 k-points) on 16 vCPUs (Intel Xeon).", "Our DFT code, r²SCAN single point with band energies (11 atoms, 48 k-points, bands at 16 k-points, spin-polarised): 24 s on 4 vCPUs (Intel Xeon).", "Our DFT code, r²SCAN+SOC single point with band energies, 2 runs (11 atoms, 48 k-points): 15 s (bands at 16 k-points) and 23 s (with a search for the band edges over many further k-points) on 16 vCPUs (Intel Xeon).", "Together these used 1.8 vCPU-hours."]}}